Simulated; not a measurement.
{"formula": "Bi6O8S", "space_group": "R-3", "property": "point defect", "of": {"defect": "O vacancy", "site": ["O", "6c", 0, 0, 0.404]}, "method": {"name": "HSE06 supercell at one k-point, with the atoms held where r²SCAN left them after a search in PBEsol, and corrected for its size", "program": "VASP 6.6.1, with our DFT code for the band gap and the permittivities, and pydefect 0.10.1 for the correction", "known_error": "Seven anion vacancies' levels were 0.5 eV from measured ones on average."}, "notes": ["In such a compound of Bi, HSE06's gap may be too wide as well as too narrow, and the levels' depths err with it.", "The remaining notes are on the crystal's structure and ground state.", "With spin–orbit coupling a gap in r²SCAN is usually too narrow, so it needn't be nearer the real one than the gap without."], "caution": "Some of these results are doubtful; see the notes after them.", "structure": {"cell": {"a": 6.885, "c": 20.487}, "sites": [["Bi", "18f", 0.0004, 0.3203, 0.428], ["O", "6c", 0, 0, 0.404], ["O", "18f", 0.0529, 0.6417, 0.8002], ["S", "3a", 0, 0, 0]], "relaxed_in": "r²SCAN", "starting_structure": "a calculated one from the Alexandria database"}, "values": {"host_band_gap_eV": 2.9, "stable_charges": [2, 0], "further_charges_may_be_stable": true, "transition_levels": [{"charges": "+2/0", "above_valence_band_eV": 2.39, "below_conduction_band_eV": 0.51}]}, "ground_state": {"method": "r²SCAN", "program": "our DFT code", "energy_above_hull_meV_per_atom": 26, "magnetic_order": "none"}, "notes_on_the_results": {"notes": ["The perfect crystal gains by a distortion that a defect or a carrier set off in another calculation, so it is probably unstable at 0 K, and these numbers are for the undistorted form.", "Charges from +2 to 0 were calculated, in a supercell of 60 atoms whose images lie 10.5 Å apart. There, at one mean-value k-point, away from Γ, VASP relaxed seven defect structures with PBEsol, and then, with r²SCAN, the best at each charge that the defect held. A relaxation stops, often at its first step in the second functional, once it is predicted to gain under 4 meV more in the first or 8 meV in the second, and that gain is counted. One that runs out of steps may have up to 50 meV left. The size correction (after Kumagai and Oba) uses a static permittivity of 26 to 36 by axis. Of two sites it is on the one that is lowest at a charge of +2, by 0.48 eV in PBEsol. Its other charges were started only there, and on another site its levels may differ.", "VASP then ran HSE06 on three of the defect's structures and on the perfect cell, with the atoms held. Those are the states that were stable in r²SCAN or might become so, and the hybrid hasn't tested any other charge. The valence-band top is the perfect cell's highest level, moved by r²SCAN's step from its k-point to the true top, and the gap of 2.9 eV is HSE06's by our DFT code. These values leave out spin–orbit coupling, which narrows the ground state's gap by 0.24 eV.", "As the Fermi level rises through the gap, the defect's charge goes from +2 to 0. (+2/0) lies 2.39 eV above the valence-band top and 0.51 eV below the conduction-band bottom. It takes more than one electron at once, but there the charge +1 lies 0.08 eV higher, so near that a negative U isn't shown. No negative state was found to be stable in the gap.", "Counting from the valence-band top, the study from r²SCAN's energies, in the same gap, has (+2/0) at 2.37 eV.", "At a charge of +2, its 3 nearest Bi (at first 2.26 Å away) move about 0.3 Å outwards. At a charge of 0, its 3 nearest Bi (at first 2.26 Å away) move by under 0.05 Å on average.", "No run was made at a negative charge, since the search stops where PBEsol shows no level of the defect's own for more electrons, so such a state isn't ruled out.", "The remaining notes are on the crystal's structure and ground state.", "The crystal's relaxation moved far from the starting structure.", "Without spin–orbit coupling, a wide gap in r²SCAN of an oxide of Bi is typically within about 10% of the measured edge of absorption."]}, "run_times": {"this_property": ["Our DFT code, r²SCAN single point (15 atoms, 50 k-points): 8 s on 4 vCPUs (AMD EPYC).", "Our DFT code, r²SCAN single point (15 atoms, 196 k-points): 7 s on 16 vCPUs (AMD EPYC).", "Our DFT code, HSE06 single point with band energies (15 atoms, 50 k-points, bands at 2 k-points): 69 s on 16 vCPUs (AMD EPYC).", "Our DFT code, r²SCAN single point with band energies (15 atoms, 81 k-points, bands at 4 k-points): 12 s on 4 vCPUs (AMD EPYC).", "Our DFT code, r²SCAN DFPT Γ-point phonons, permittivity and Born charges with their ground state (15 atoms, 4×4×4 k-mesh, further k-points of its own for the field's response): 47 s on 16 vCPUs (AMD EPYC).", "pydefect, finite-size charge corrections, 9 runs: 2 to 3 s each on 4 vCPUs (AMD EPYC), summing to 23 s.", "Its runs, timed or not, include those on the perfect crystal, and the semilocal search for the defect's structures."]}}